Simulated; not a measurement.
{"fragment": "SiFN(CH3)2", "formula": "SiC2H6NF", "face": "tetragonal MoSi₂(110)", "about": "Part of a network of reactions for the thermal atomic layer deposition of MoSi2 on itself. The slab was cut from the crystal at rev-vdW-DF2's lattice (a = 3.215, c = 7.867 Å), and is 6.8 Å thick, with its lowest 50% of atoms held and Mo and Si outermost. In rev-vdW-DF2 its surface energy is 8% above that of the lowest face that was tried, (112), at chemical potentials midway between those of the film's equilibria with its two neighbouring solids. In rev-vdW-DF2's tests of this slab with Cl, CO and an adatom, a finer k-mesh than the energies' moved an energy of adsorption by up to 0.005 eV (0.2%), a wider cell (where the site was the same) by 0.007 eV (0.3%), and more held layers by 0.04 eV (2.1%), where the percentages are of those energies' mean size. The film is taken to be this form of the crystal, though it may grow in another, or be amorphous.", "method": "Plane-wave PAW DFT. rev-vdW-DF2 made the structures and vibrations, from starts that learned potentials proposed, and r²SCAN+rVV10, optB88-vdW and RPBE are single points on those structures. optB88-vdW is close kin to rev-vdW-DF2, so their agreement shows little, and RPBE has no dispersion, so it binds large fragments too weakly. A star marks what is adsorbed. Each fragment is alone in its cell on a clean face, where a film that grows is crowded and rough. Energies are electronic, with no zero-point energy unless they say so. The slab is Mo28Si56, with its lowest 42 atoms held, in a cell of 1.25 nm² by 25 Å, with a dipole correction. Its k-mesh is 2×2 shifted for structures and 3×3 for energies, which are extrapolated from a Gaussian smearing of 0.2 eV. Each energy had a search for lower electronic states. rev-vdW-DF2's also tested for a magnet, and the other methods have spin only where it found one. Free molecules and solids were relaxed in rev-vdW-DF2 too, in cells and meshes of their own, and each method has one cutoff for them and the slab. Atoms count as bonded within 1.22 times the sum of their covalent radii plus 0.1 Å, and hollows of different stacking aren't told apart. Wavenumbers are with the slab held still, so by the reduced mass the stretch of a bond to one of its atoms is too low, by up to about half where that atom is much the lighter.", "search": "The learned potential PET-MAD relaxed 112 starts, which were made by docking it at random sites. It then tried 96 changes to the lowest. Another learned potential relaxed 144 more starts. DFT relaxed 5 of the proposed structures.", "known_errors": ["Against 9 binding energies of H, O and small molecules on Ru, Rh and Ir, derived from measurements, the mean absolute error was 0.33 eV (29% of the mean size) in rev-vdW-DF2, 0.49 (43%) in r²SCAN+rVV10, 0.33 (29%) in optB88-vdW and 0.29 (25%) in RPBE. In rev-vdW-DF2, all of them were too strong. RPBE's error is mostly that of NH₃ and two alkanes, which it binds too weakly or not at all. In rev-vdW-DF2, 7 differences between them of over 0.2 eV (0.61 on average) were 25% off, and 100% had the right sign. So rev-vdW-DF2 missed our pass mark (0.2 eV and 25%, with differences under 50% off and 85% right in sign). Trends between faces are barely tested. No measured case had a halogen, a precursor or a large ligand, or was on Mo or a compound.", "A random 75 early fragments were searched again, about three times as hard and from another seed. In rev-vdW-DF2 that found a state over 0.1 eV lower (3% of a mean formation energy) in 6 of them, by at most 0.8 eV. The larger ones among them had had about 50 to 65 starts on PET-MAD, where later ones have 112."], "first_starts_that_became_something_else_on_PET-MAD": {"SiN(CH3)2* + F*": 1}, "formation_energy_eV": {"reaction": "2 CH4(g) + NH3(g) + SiH4(g) + HF(g) → SiFN(CH3)2* + 5 H2(g)", "rev-vdW-DF2": -1.09, "r²SCAN+rVV10": -0.98, "optB88-vdW": -1.12, "RPBE": 0.58, "range": "1.70 eV, 180% of their mean size (0.14 eV without RPBE)", "signs": "differ, but only by RPBE's"}, "in_rev-vdW-DF2": {"bonded": "N to 1 Mo; Si to 2 Mo and 2 Si", "bonds_to_the_slab_Å": {"N5–Mo(s)": [2.36], "Si10–Si(s)": [2.29, 2.29], "Si10–Mo(s)": [2.87, 3.12]}, "own_bonds_Å": {"C1–N5": 1.48, "N5–C6": 1.48, "N5–Si10": 1.82, "Si10–F11": 1.63}, "bader_charge_e": -0.27, "bader_charges_e": {"C1": 0.3, "N5": -1.36, "C6": 0.3, "Si10": 1.3, "F11": -0.87}, "work_function_eV": {"clean": 4.45, "with_it": 4.24}, "d_band_centre_of_the_bonded_atoms_when_clean_eV": -0.11, "largest_move_of_a_slab_atom_Å": 0.19, "wavenumbers_cm-1": "79 89 92 161 172 189 240 240 282 301 357 397 474 594 790 900 1010 1075 1103 1136 1208 1381 1407 1415 1434 1435 1449 2905 2906 2970 2972 2989 2991", "poses_and_their_eV_above_it_on_the_structures_mesh": [["N to 1 Mo; Si to 2 Mo and 2 Si", 0.0], ["Si to 1 Mo", 0.23]], "structure_Å": "C1 0.00 0.00 3.06; H2 -0.82 0.56 2.58; H3 0.11 0.35 4.10; H4 -0.27 -1.07 3.07; N5 1.26 0.20 2.31; C6 2.36 -0.45 3.05; H7 3.33 -0.24 2.57; H8 2.21 -1.55 3.06; H9 2.40 -0.08 4.09; Si10 1.59 1.92 1.82; F11 1.74 2.70 3.25; Mo(s) 1.17 -0.24 -0.01; Si(s) 3.04 1.82 0.06; Si(s) 0.21 2.36 0.05; Mo(s) 2.06 4.34 -0.08"}, "run_times": ["a search for a fragment's poses with the learned potential PET-MAD (95 atoms): 636 s on 16 vCPUs (AMD EPYC).", "relaxations with a learned potential, and not DFT (95 atoms): 29 s on one shared H100.", "rev-vdW-DF2 relaxation of a slab, 6 runs (84 to 95 atoms): 23 to 664 s each on 16 vCPUs (AMD EPYC, Intel Xeon).", "rev-vdW-DF2 single point on a slab, with a search for lower electronic states, 3 runs (84 to 95 atoms): 23 to 409 s each on 16 vCPUs (AMD EPYC, Intel Xeon).", "r²SCAN+rVV10 single point on a slab, with a search for lower electronic states, 2 runs (84 to 95 atoms): 89 to 209 s each on 16 vCPUs (AMD EPYC, Intel Xeon).", "optB88-vdW single point on a slab, with a search for lower electronic states, 2 runs (84 to 95 atoms): 34 to 57 s each on 16 vCPUs (AMD EPYC, Intel Xeon).", "RPBE single point on a slab, with a search for lower electronic states, 2 runs (84 to 95 atoms): 37 to 48 s each on 16 vCPUs (AMD EPYC, Intel Xeon).", "rev-vdW-DF2 force constants of an adsorbate by finite differences in the DFT code, 2 runs (95 atoms): 637 to 753 s each on 16 vCPUs (AMD EPYC, Intel Xeon)."]}